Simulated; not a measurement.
{"formula": "Ca3SbAs", "space_group": "Cmce", "property": "Mössbauer parameters", "of": {"nucleus": "121Sb"}, "method": {"name": "r²SCAN+rVV10", "program": "dft", "known_error": "In our tests its isomer shifts missed 16 measured ones by 0.5 mm/s on average, and its quadrupole couplings missed 83 measured ones of various elements, three of them Sb's, by 10% in the median."}, "notes": ["The parameters are for atoms at rest. Velocities are for the γ ray of 37.13 keV. The coupling is eQVzz, for the ground level's tabulated quadrupole moment Q of −543 mb (Stone, IAEA, INDC(NDS)-0833, 2021).", "The isomer shift is against InSb, from the density at the nucleus by a straight line that is fitted to the measured shifts of 16 sites. In our tests that line put InSb itself at +0.47 mm/s, and not at zero. How well it ranks similar crystals hasn't been tested.", "Spin–orbit coupling is left out, which can move the gradients at and beside Sb. In our tests it moved some heavy elements' by next to nothing, and Bi's in Bi₂Se₃ by over half.", "The remaining notes are on the crystal's structure and ground state.", "The ground state's two gaps alone don't show whether spin–orbit coupling has inverted the bands."], "caution": "The crystal's structure or ground state is in some doubt; see the notes after the results.", "values": {"sites": {"Sb": {"isomer_shift_mm_per_s": 1.41, "quadrupole_coupling_mm_per_s": 2.97, "Vzz_1e21_V_per_m2": -6.76, "asymmetry": 0.68, "Vzz_axis": "at 50° to its shortest bond (to Ca)"}}}, "structure": {"cell": {"a": 13.381, "b": 10.853, "c": 8.15}, "sites": [["Ca", "8f", 0, 0.0722, 0.1833], ["Ca", "16g", 0.1495, 0.1713, 0.5919], ["Sb", "8e", 0.25, 0.0847, 0.25], ["As", "8f", 0, 0.1966, 0.8675]], "relaxed_in": "r²SCAN+rVV10", "starting_structure": "a calculated one from the Alexandria database"}, "ground_state": {"method": "r²SCAN+rVV10", "program": "dft", "energy_above_hull_meV_per_atom": 94, "magnetic_order": "none"}, "notes_on_the_results": {"notes": ["By Löwdin's projections, Sb's valence shell holds 1.59 s and 4.26 p electrons, of which the p orbital along the axis of Vzz holds 1.45 electrons, and the two across it 1.40 each on average. These counts move charge from anions to cations, so they compare only between sites with like neighbours, and to about 0.03 electron. In our tests an imbalance of under 0.2 electron followed the gradient poorly. In a few test crystals an s electron was worth about −19 mm/s of shift, and a p electron +1.", "The remaining notes are on the crystal's structure and ground state.", "Another structure of this formula, one from Alexandria in space group Pmmn, lies 88 meV per atom below the crystal.", "In r²SCAN+rVV10, a gap as narrow as this crystal's is often half the real one, or less."]}, "run_times": {"this_property": ["r²SCAN+rVV10 single point with electric field gradients (20 atoms, 72 k-points): 11 s on 16 vCPUs (AMD EPYC).", "r²SCAN+rVV10 single point (20 atoms, 72 k-points): 59 s on 16 vCPUs (Intel Xeon).", "Together these used 19 vCPU-minutes."]}}